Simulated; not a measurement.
{"formula": "Ni3CrSe4", "space_group": "P-43m", "property": "magnetic moments under pressure", "method": {"name": "r²SCAN, from cells of slightly less and more volume with the shape and atoms relaxed, at 0 K", "program": "dft", "known_error": "In our tests of r²SCAN on three strongly magnetic metals, the net moment's fall with pressure was within 12% of the measured one in two of them, but three times too small in YFe₂, and in 29 crystals whose d ln m/d ln V was 1 or more, another meta-GGA found no magnetic order in half, and typically differed by a factor of two in the rest."}, "notes": ["The remaining notes are on the crystal's structure and ground state.", "Without a U, r²SCAN can turn an insulating sulfide or selenide with moments into a metal, as r²SCAN did GaV₄S₈ in our tests, though most such metals had no gap in HSE06 either.", "r²SCAN can give a metal moments that are too large, or that the real one lacks, and can choose the wrong order."], "structure": {"cell": {"a": 5.392}, "sites": [["Ni", "3c", 0, 0.5, 0.5], ["Cr", "1b", 0.5, 0.5, 0.5], ["Se", "4e", 0.2511, 0.2511, 0.2511]], "relaxed_in": "r²SCAN", "starting_structure": "a calculated one from the Open Quantum Materials Database"}, "values": {"log_moment_slope_with_log_volume": 1.22, "hydrostatic_bulk_modulus_GPa": 48.2}, "ground_state": {"method": "r²SCAN", "program": "dft", "energy_above_hull_meV_per_atom": 89, "magnetic_order": "antiferromagnetic"}, "notes_on_the_results": {"notes": ["With 2% less and more volume (steps of 0.02 in ln V), and the shape and atoms relaxed, in the same magnetic order, the pressure changes by +1.00 and −0.93 GPa, which is a bulk modulus of 48.2 GPa.", "The integral of the spin density's size, which is 0.55 μB per atom, changes by −2.69% when squeezed and by +2.17% when stretched, so d ln m/d ln V is 1.22."]}, "run_times": {"this_property": ["r²SCAN relaxation in a fixed cell, 5 runs (16 atoms, 294 k-points, spin-polarised): from 50 s (2 steps) to 93 s (3 steps) on 16 vCPUs (AMD EPYC), summing to 5.8 min."]}}